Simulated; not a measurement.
{"formula": "Hf3ZrO8", "space_group": "P1", "property": "vacancy", "of": {"defect": "O vacancy", "site": ["O", "1a", 0.8069, 0.2504, 0.7001], "charge": 0}, "method": {"name": "r²SCAN supercell, relaxed in a fixed cell", "program": "dft", "known_error": "In 25 pure metals the vacancy's energy was 0.3 eV from the measured one on average and up to 1.1 eV off, and O's in twelve oxides 0.8 eV and up to 1.9; no alloy or metallic compound was checked, and of magnetic compounds only two oxides, whose O vacancies were 0.3 and 0.9 eV too high."}, "notes": ["It is in a supercell of 96 atoms that repeats every 10.5 Å.", "In the compound the chemical potential of O is at most its element's, and wherever it is lower, the vacancy costs less by as much.", "Only the neutral defect was calculated, though in a crystal with a gap a charged one may cost less.", "An element's sites are numbered in the order in which the structure lists them.", "The values leave out spin–orbit coupling.", "The remaining notes are on the crystal's structure and ground state.", "The gap in r²SCAN is typically 20 to 30% too narrow, by our tests."], "values": {"formation_energy_with_its_atom_put_in_its_element_eV": 6.46, "the_same_with_no_atom_moved_eV": 6.59, "element_as": "O₂ molecules", "change_of_net_moment_muB": 0.0}, "structure": {"cell": {"a": 5.041, "b": 5.069, "c": 5.256, "alpha": 90.09, "beta": 90.01, "gamma": 90.15}, "sites": [["Hf", "1a", 0, 0, 0], ["Hf", "1a", 0, 0.5007, 0.4353], ["Hf", "1a", 0.5346, 0.5004, 0.9356], ["Zr", "1a", 0.5329, 0.0008, 0.4989], ["O", "1a", 0.1954, 0.1417, 0.3358], ["O", "1a", 0.2008, 0.6429, 0.1035], ["O", "1a", 0.3369, 0.1406, 0.8374], ["O", "1a", 0.3373, 0.6371, 0.6027], ["O", "1a", 0.7301, 0.2514, 0.1981], ["O", "1a", 0.7312, 0.7498, 0.2353], ["O", "1a", 0.8069, 0.2504, 0.7001], ["O", "1a", 0.8076, 0.7491, 0.7367]], "relaxed_in": "r²SCAN", "starting_structure": "an ordered model of a disordered alloy, made by putting other elements into a structure from the Materials Project or the Crystallography Open Database and relaxing it with the learned potential PET-OMat"}, "ground_state": {"method": "r²SCAN", "program": "dft", "energy_above_hull_meV_per_atom": 20, "magnetic_order": "none"}, "notes_on_the_results": {"notes": ["Of the sites that DFT relaxed, the cheapest is O7.", "Relaxing moves the nearest atoms: 3 Hf by under 0.01 Å on average; 1 Zr by 0.02 Å inwards; 2 O by 0.06 Å inwards on average.", "The crystal's gap in r²SCAN is 4.65 eV, and the vacancy leaves 2.0 electrons in it, about 2.7 eV above the valence band.", "A learned potential (PET-OMat) gave DFT its first guesses, and found no other low minimum by pushing the atoms around this vacancy. Also relaxed: O6, 0.04 eV higher (its largest move is O's 0.09 Å and its highest filled level lies about 2.6 eV above the valence band); O8, 0.06 eV higher (its largest move is O's 0.09 Å and its highest filled level lies about 2.6 eV above the valence band); O5, 0.07 eV higher (its largest move is O's 0.08 Å and its highest filled level lies about 2.6 eV above the valence band); O4, 0.29 eV higher; O1, 0.30 eV higher; O3, 0.33 eV higher; O2, 0.37 eV higher."]}, "run_times": {"this_property": ["The learned potential PET-OMat, relaxations of a supercell with a vacancy (95 atoms, 8 defect positions): 85 s on 16 vCPUs (Intel Xeon).", "r²SCAN relaxation in a fixed cell, 9 runs (8 k-points): from 61 s (96 atoms, 5 steps) to 1.8 min (95 atoms, 8 steps) on 16 vCPUs (AMD EPYC), summing to 14 min.", "r²SCAN single point, 29 runs: from 9 s (12 atoms, 216 k-points) to 2.5 min (95 atoms, 3×3×3 k-mesh) on 16 vCPUs (AMD EPYC), summing to 42 min.", "r²SCAN single point (12 atoms, 64 k-points): 12 s on 4 vCPUs (AMD EPYC).", "Together these used 15 vCPU-hours.", "Its runs, timed or not, include those on the perfect crystal, but not any shared ones behind its element's energy."]}}